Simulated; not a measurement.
{"formula": "GdICl2", "space_group": "C2/m", "property": "refractive index and optical absorption", "method": {"name": "r²SCAN+rVV10 by independent particles, moved to HSE06's gap, without excitons, local fields, phonons or spin–orbit coupling", "program": "dft", "known_error": "We have no test on magnets, and in our tests on 54 other crystals with direct gaps over 1.2 eV, it missed the refractive index measured below the gap by 3% on average."}, "notes": ["In a magnet one shift for all transitions is crude, and those within an ion's own shell, which colour many such crystals, are missing. Local fields would lower the index and the absorption most for light polarised perpendicular to its layers. In our tests on four layered semiconductors, that index less the one within the layers was 0.2 to 0.6 too high, so a large birefringence may be half the real one, and a small one many times too small or of the wrong sign. If p, d or f levels of I form a band edge, spin–orbit coupling mixes them, which can brighten a weak or forbidden transition, though not one that parity forbids. r²SCAN+rVV10 misplaces the f levels of Gd, so the transitions from or to them are unreliable.", "Spin–orbit coupling, which is left out, narrows the band gap by an estimated 0.37 eV, and may move the onsets by as much.", "The onsets rest on HSE06's gap, which is too narrow in such halides, and leave out excitons, which lower a real edge and so take back part of that error. In our tests on five, that gap lay from 1.5 eV under the measured edge of absorption to 0.3 above it.", "The remaining notes are on the crystal's structure and ground state.", "The gap of a halide in r²SCAN+rVV10 is typically 25 to 35% too narrow, by our tests.", "With spin–orbit coupling a gap in r²SCAN+rVV10 is usually too narrow, so it needn't be nearer the real one than the gap without.", "r²SCAN+rVV10 can choose the wrong magnetic order, or give one to a crystal that really has none."], "values": {"refractive_index_at_long_wavelengths": 1.82, "electronic_permittivity": 3.32, "refractive_index_at_589_nm": 1.86, "refractive_index_at_589_nm_by_polarisation": {"at 35° from c": 1.8, "at 47° from a": 1.88, "along b": 1.9}, "birefringence_at_long_wavelengths": 0.088, "birefringence_at_589_nm": 0.101, "abbe_number": 31, "onset_of_direct_absorption_at_1_per_μm_eV": 4.62, "onset_above_band_gap_eV": 0.27, "onset_of_direct_absorption_at_10_per_μm_eV": 5.49, "direct_absorption_at_589_nm_per_μm": 0, "efficiency_of_an_ideal_solar_cell_0.5_μm_thick_by_direct_absorption_percent": 0.0}, "structure": {"cell": {"a": 6.818, "b": 13.077, "c": 6.456, "beta": 101.95}, "sites": [["Gd", "4g", 0, 0.168, 0], ["I", "4i", 0.2255, 0, 0.2804], ["Cl", "8j", 0.2755, 0.1896, 0.7638]], "relaxed_in": "r²SCAN+rVV10", "starting_structure": "a calculated one from the Open Quantum Materials Database"}, "ground_state": {"method": "r²SCAN+rVV10", "program": "dft", "energy_above_hull_meV_per_atom": 46, "magnetic_order": "antiferromagnetic"}, "notes_on_the_results": {"notes": ["Every transition is moved up by 1.47 eV, which makes the least direct gap 4.60 eV, as in HSE06. The band gap in HSE06 is 4.35 eV, and without phonons nothing is absorbed between the two.", "The transition across r²SCAN+rVV10's least direct gap, at Γ, is weak: its Kane energy 2|p|²/m is 0.05 eV, as a mean over polarisations. That is summed over the 2 transitions within about 0.03 eV of the lowest. The first transition at that point whose mean Kane energy is 1 eV or more lies 1.64 eV higher.", "The polarisations' onsets lie close together: their spread, from where one reaches 1 per μm to where all do, is 0.07 eV.", "Up to 12 eV, the mean ε₂, smoothed by 0.1 eV, has 5 peaks, of which the lowest in energy and the most prominent are 0.53 at 4.8 eV, 2.6 at 6.4 eV, 4.3 at 8.1 eV and 5.4 at 9.5 eV."]}, "run_times": {"this_property": ["HSE06 single point with band energies (8 atoms, 3×3×3 k-mesh, bands at 6 k-points, spin-polarised): 45 s on 16 vCPUs (AMD EPYC).", "r²SCAN+rVV10 single point with independent-particle optics (8 atoms, 135 k-points, 122 bands, k·p interpolation between the k-points, spin-polarised): 84 s on 16 vCPUs (Intel Xeon).", "r²SCAN+rVV10 single point with independent-particle optics (8 atoms, 135 k-points, 1 k-point for the optics, 44 empty bands, spin-polarised): 1.7 min on 16 vCPUs (Intel Xeon).", "Together these used 61 vCPU-minutes."]}}